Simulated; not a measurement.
{"formula": "RbHgF3", "space_group": "Pm-3m", "property": "barrier to an ion's migration", "of": {"ion": "Rb", "charge": 1, "mechanism": "vacancy", "path": "the easiest"}, "method": {"name": "r²SCAN in a supercell, on paths from nudged elastic bands in the learned potential PET-MAD", "program": "The DFT code, with UPET 0.3.1 and ASE 3.30 for the paths", "known_error": ""}, "notes": ["The barrier is the least energy, above the lowest form of one isolated vacancy, at which the hops that were found join into an endless path. The energy to make the vacancy, its binding to other defects, and zero-point motion are left out.", "The supercell has 80 atoms and repeats every 12.8 Å, with the crystal's lattice held. The vacancy is made by removing Rb⁺, against a uniform background charge, so no polaron goes with it.", "The potential's own figures and the size corrections come from structures that the learned potential PET-MAD relaxed and DFT didn't. The potential was trained on r²SCAN, and has no notion of charge.", "Each energy has its own size correction, for the strain between the defect and its periodic copies, which the potential finds in a cell of 320 atoms.", "The search follows a limited number of forms and hops, and can miss a lower path.", "Fixed settings of the search for hops, unless a run says otherwise: BFGS relaxes the defect's forms to 0.015 eV/Å or for 150 steps, whichever comes first. Each hop is first relaxed halfway along, in up to 5 of the roomiest ways past the atoms in between. Only hops that may bear on a barrier, and a few more, get a band, by one of those ways. Another way gets one only if its middle lies below that band's top, so a lower way can be missed. A band starts with 5 to 9 images between its ends, and has springs of 1 eV/Å² and the improved tangent. FIRE moves it to 0.3 eV/Å or for 25 steps, and then, with its top image climbing and looser limits for the others, to 0.04 eV/Å or for 80 steps. A band that passes a resting place is split there. A top image that hasn't settled is then moved on its own, by BFGS. A hop is given up if its ends relax to other places, if over 0.12 eV/Å is left on its top image, or if an atom jumps over 2.2 Å between images. In a larger cell BFGS relaxes each form and saddle to 0.01 eV/Å or for 110 steps, with a saddle kept from moving along its unstable mode, or along its band if none is found. It counts as lost there if its fastest atom's distance to one of its 4 nearest neighbours changes by over 0.3 Å. Any band still running 120 minutes into the search is stopped, and so is any relaxation at 180 minutes.", "Fixed settings of the denser bands in PET-MAD: up to 12 hops that still have no saddle, and may decide the easiest path or the barrier that was asked for, get such bands from two starts, and keep the lower. Those have 7 to 35 images between their ends, whatever number the run has set, and springs of 5 eV/Å². FIRE moves them whole for up to 250 steps, and only then do their top images climb, by BFGS. They are given up 220 minutes into the search, and in this potential the search's other two limits on time are 180 minutes longer than usual.", "Fixed settings of DFT's correction of a hop: it takes up to 10 quasi-Newton steps, which start from the potential's force constants and move no atom over 0.2 Å. They end once the next is predicted to change the energy by under 0.02 eV, or 0.06 after the last that is allowed, and that change is added. A saddle whose first forces reach 0.15 eV/Å (rms) is also tested by a step off it, if any step is left.", "The values leave out spin–orbit coupling.", "The remaining notes are on the crystal's structure and ground state.", "A real form can lie above another if it is made at high pressure or temperature. DFT can also misrank two forms, as r²SCAN puts rutile above anatase, and hcp Co above bcc.", "The gap of a halide in r²SCAN is typically 25 to 35% too narrow, by our tests.", "With spin–orbit coupling a gap in r²SCAN is usually too narrow, so it needn't be nearer the real one than the gap without."], "caution": "Some of these results are doubtful; see the notes after them.", "values": {"barrier_eV": 0.9, "path_crosses_the_crystal": "in all three directions", "hops_calculated_in_DFT": [{"between": "two Rb sites", "length_Å": 4.54, "direction": "along ⟨100⟩", "saddle_above_the_lowest_form_eV": 0.9}], "neighbours_of_the_moving_ion": {"at_the_limiting_saddle": "4 F at 2.63 to 2.68 Å and 4 Hg at 3.33 Å", "nearest_other_atom_there": "F at 3.82 Å", "nearest_F_there_had_they_not_moved": "2.27 Å", "nearest_F_when_it_is_on_its_lattice_site": "12 at 3.21 Å"}, "size_correction_in_the_barrier_eV": -0.06, "by_the_learned_potential_alone": {"barrier_eV": 0.96, "energies_along_the_limiting_hop_without_size_correction_eV": [0.0, 0.1, 0.27, 0.56, 0.87, 1.01, 0.83, 0.51, 0.25, 0.1, 0.01], "limiting_hop_bows_by_Å": 0.1}}, "structure": {"cell": {"a": 4.539}, "sites": [["Rb", "1a", 0, 0, 0], ["Hg", "1b", 0.5, 0.5, 0.5], ["F", "3c", 0, 0.5, 0.5]], "relaxed_in": "r²SCAN", "starting_structure": "a measured one from the Crystallography Open Database"}, "ground_state": {"method": "r²SCAN", "program": "dft", "energy_above_hull_meV_per_atom": 11, "magnetic_order": "none"}, "notes_on_the_results": {"notes": ["In PET-MAD the perfect supercell is slightly unstable: relaxed from small random shifts, its atoms end up to 0.37 Å from their sites, and its energy falls by 7.1 meV per atom, or 0.57 eV in all. The hops are those of the distorted supercell, with one of each kind standing for the rest.", "On the potential's vacancy and saddle, r²SCAN found forces of 0.05 eV/Å (rms). Relaxing them in r²SCAN moved atoms by up to 0.12 Å. That took 1 step for the vacancy and 1 step for the saddle.", "Of 2 candidate hops, the potential has a finished band for 1. Those with no finished band include one of 6.42 Å along ⟨110⟩, whose roughly relaxed middle lies at 1.71 eV.", "In the supercell the potential has 1.01 eV for the saddle that limits its own easiest path, and on the same structures, with no atom moved, a second potential, PET-OMat, has 1.01 eV.", "The remaining notes are on the crystal's structure and ground state.", "The crystal lies 11 meV per atom above another structure of this formula, one built by analogy with a form of KCdF₃, in space group Pnma."]}, "run_times": {"this_property": ["The learned potential PET-MAD, relaxations and nudged elastic bands for a vacancy's hops, then single points of the smaller cell in PET-OMat (79 atoms, at least 1 path, minima and saddles relaxed again with 319 atoms): 3.4 min on 16 vCPUs (AMD EPYC).", "The learned potential PET-MAD, finite-difference Hessian to precondition DFT's steps, 2 runs (79 atoms): 1.8 to 1.9 min each on 4 vCPUs (AMD EPYC).", "r²SCAN single point, 4 runs (79 atoms, 1 k-point, charged cell): 32 to 35 s each on 4 vCPUs (AMD EPYC), summing to 2.2 min.", "Together these used 77 vCPU-minutes."]}}